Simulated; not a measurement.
{"formula": "HfWSi", "space_group": "Pnma", "property": "plasma frequency and Fermi velocity", "method": {"name": "r²SCAN", "program": "The DFT code and BoltzTraP2 26.3.1", "known_error": "In our tests on 28 metals, its plasma frequencies missed the measured ones by 13% in the median and were mostly too high, most of all in the magnets Fe and FeSn, at 1.7 and 2.6 times the measured."}, "notes": ["BoltzTraP2 interpolated the bands from 1232 irreducible k-points. The sums over the Fermi surface are at 300 K, without spin–orbit coupling. The plasma frequency is Drude's, unscreened. All electrons are taken to have one mean free path λ, which isn't calculated. Correlations that make electrons heavier are left out."], "structure": {"cell": {"a": 6.905, "b": 3.502, "c": 8.158}, "sites": [["Hf", "4c", 0.0417, 0.25, 0.1668], ["W", "4c", 0.1332, 0.25, 0.5605], ["Si", "4c", 0.2564, 0.25, 0.86]], "relaxed_in": "r²SCAN", "starting_structure": "a calculated one from the Materials Project"}, "values": {"plasma_frequency_eV": 3.26, "rms_fermi_velocity_1e5_m_per_s": 4.25, "resistivity_times_mean_free_path_1e-16_ohm_m2": 21.1, "lowest_plasma_frequency_eV": 2.73, "highest_plasma_frequency_eV": 3.69, "resistivity_times_mean_free_path_along_best_axis_1e-16_ohm_m2": 16.7, "resistivity_times_mean_free_path_along_worst_axis_1e-16_ohm_m2": 28.2}, "ground_state": {"method": "r²SCAN", "program": "dft", "energy_above_hull_meV_per_atom": 0, "magnetic_order": "none"}, "notes_on_the_results": {"notes": ["The plasma frequency is 3.69 eV along a, 3.28 along c and 2.73 along b, with a root mean square of 3.26.", "The resistivity times λ is 16.7 × 10⁻¹⁶ Ω m² along a, 21.3 along c and 28.2 along b, with a harmonic mean of 21.1."]}, "run_times": {"this_property": ["r²SCAN single point with band energies, 7 runs (12 atoms, 240 k-points): from 12 s (bands at 75 k-points) to 35 s (bands at 1,232 k-points) on 16 vCPUs (AMD EPYC), summing to 2.1 min.", "BoltzTraP2, band interpolation and Boltzmann transport, 4 runs (12 atoms): from 3 s (6 bands, 75 irreducible k-points) to 9 s (7 bands, 1,232 irreducible k-points) on 4 vCPUs (Intel Xeon), summing to 21 s.", "Together these used 36 vCPU-minutes."]}}